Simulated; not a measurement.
{"formula": "InSbF4", "space_group": "P2_1/c", "property": "spin–orbit splittings at the band edges", "method": {"name": "r²SCAN with spin–orbit coupling", "program": "dft", "known_error": "In our tests on 11 semiconductors with no atom heavier than tellurium, r²SCAN's split-off energies were typically 5% under the measured ones (in Carrier and Wei, arXiv:cond-mat/0403409), while its gaps are usually too narrow, and its spin splittings have had only one test against measurement (Sakano et al., arXiv:1205.3005)."}, "notes": ["The bands, and so the gap, were made self-consistent with spin–orbit coupling, with no atom moved.", "The crystal has an inversion, which with time reversal keeps every level twofold, so no band's spins are split.", "Coordinates of k are in the reciprocal axes of the conventional cell.", "The remaining notes are on the crystal's structure and ground state.", "The gap of a halide in r²SCAN+rVV10 is typically 25 to 35% too narrow, by our tests."], "structure": {"cell": {"a": 7.058, "b": 6.938, "c": 8.638, "beta": 97.13}, "sites": [["In", "4e", 0.1183, 0.19, 0.4168], ["Sb", "4e", 0.3941, 0.6783, 0.3119], ["F", "4e", 0.113, 0.6173, 0.3154], ["F", "4e", 0.285, 0.5589, 0.7619], ["F", "4e", 0.3375, 0.6277, 0.0886], ["F", "4e", 0.3691, 0.1673, 0.7876]], "relaxed_in": "r²SCAN+rVV10", "starting_structure": "a guess, made by putting other elements into another crystal's structure, and relaxing or resizing it with learned potentials"}, "values": {"r²SCAN_gap_without_the_coupling_eV": 3.31, "r²SCAN_gap_with_the_coupling_eV": 3.29, "valence_top_at": "zone-boundary point k = (0.5, 0, 0)", "conduction_bottom_at": "near k = (0.31, 0, 0.42)", "valence_spin_splitting_meV": 0, "valence_spin_splitting_coefficient_α_eV_Å": 0, "conduction_spin_splitting_meV": 0, "conduction_spin_splitting_coefficient_α_eV_Å": 0}, "ground_state": {"method": "r²SCAN+rVV10", "program": "dft", "energy_above_hull_meV_per_atom": 171, "magnetic_order": "none"}, "notes_on_the_results": {"notes": ["Without the coupling, neither edge is a threefold level that lies clear of the other bands, so no split-off energy is given."]}, "run_times": {"this_property": ["r²SCAN single point (24 atoms, 24 k-points): 8 s on 4 vCPUs (AMD EPYC).", "r²SCAN single point (24 atoms, 112 k-points): 15 s on 16 vCPUs (AMD EPYC).", "r²SCAN single point with band energies, 2 runs (24 atoms, 24 k-points): 9 s (bands at 26 k-points) and 17 s (bands at 75 k-points) on 16 vCPUs (AMD EPYC).", "r²SCAN+SOC single point with band energies (24 atoms, 24 k-points, with a search for the band edges over many further k-points): 20 s on 16 vCPUs (AMD EPYC).", "Together these used 17 vCPU-minutes."]}}